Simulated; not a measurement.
{"formula": "Sc3InS6", "space_group": "R3", "property": "point defect", "of": {"defect": "S on In's site"}, "method": {"name": "HSE06 supercell at one k-point, with the atoms held where r²SCAN left them after a search in PBEsol, and corrected for its size", "program": "VASP 6.6.1, with our DFT code for the band gap and the permittivities, and pydefect 0.10.1 for the correction"}, "notes": ["Charges from +3 to −1 were calculated, in a supercell of 50 atoms whose images lie 9.5 Å apart. There, at one mean-value k-point, away from Γ, VASP relaxed 19 defect structures with PBEsol, and then, with r²SCAN, the best at each charge that the defect held. A relaxation stops, often at its first step in the second functional, once it is predicted to gain under 4 meV more in the first or 8 meV in the second, and that gain is counted. One that runs out of steps may have up to 50 meV left. The size correction (after Kumagai and Oba) uses a static permittivity of 20 to 23 by axis.", "Only the nearest neighbours are listed, so longer bonds may be left out.", "The remaining notes are on the crystal's structure and ground state.", "The gap in r²SCAN is typically 20 to 30% too narrow, by our tests."], "caution": "Some of these results are doubtful; see the notes after them.", "structure": {"cell": {"a": 6.495, "c": 17.626}, "sites": [["Sc", "3a", 0, 0, 0], ["Sc", "3a", 0, 0, 0.1958], ["Sc", "3a", 0, 0, 0.5049], ["In", "3a", 0, 0, 0.7017], ["S", "9b", 0.0015, 0.69, 0.5972], ["S", "9b", 0.0107, 0.3102, 0.0975]], "relaxed_in": "r²SCAN", "starting_structure": "a calculated one from the Alexandria database"}, "values": {"host_band_gap_eV": 2.4, "stable_charges": [1, 0, -1], "transition_levels": [{"charges": "+1/0", "above_valence_band_eV": 0.97, "below_conduction_band_eV": 1.43}, {"charges": "0/-1", "above_valence_band_eV": 0.98, "below_conduction_band_eV": 1.42}]}, "ground_state": {"method": "r²SCAN", "program": "our DFT code", "energy_above_hull_meV_per_atom": 45, "magnetic_order": "none"}, "notes_on_the_results": {"notes": ["VASP then ran HSE06 on four of the defect's structures and on the perfect cell, with the atoms held. Those are the states that were stable in r²SCAN or might become so, and the hybrid hasn't tested any other charge. The valence-band top is the perfect cell's highest level, moved by r²SCAN's step from its k-point to the true top, and the gap of 2.4 eV is HSE06's by our DFT code.", "As the Fermi level rises through the gap, the defect's charge goes from +1 to 0, then −1. (+1/0) lies 0.97 eV above the valence-band top and 1.43 eV below the conduction-band bottom. (0/−1) lies 0.98 eV above the valence-band top and 1.42 eV below the conduction-band bottom.", "Counting from the valence-band top, the study from r²SCAN's energies, in the same gap, has (+1/0) at 0.94 eV; (0/−1) at 0.97 eV.", "At a charge of +1, it has 3 S at 2.13 to 2.21 Å, where In had 6 S at 2.56 to 2.73 Å (of which 3 S are now 3.03 to 3.08 Å away), and lies 0.4 Å off the site. At a charge of 0, with one unpaired electron and 72% of the atoms' spin on two S, it has 3 S at 2.07 to 2.76 Å, where In had 6 S at 2.56 to 2.73 Å (of which 3 S are now 4.02 to 4.22 Å away), and lies 1.7 Å off the site. At a charge of −1, it has 3 S at 2.13 to 2.72 Å, where In had 6 S at 2.56 to 2.73 Å (of which 3 S are now 3.65 to 3.78 Å away), and lies 1.2 Å off the site.", "The charge 0 is stable by only 0.01 eV, which is within this method's error, so it may not be stable at all. HSE06 often makes so wide a gap too narrow, by a few tenths of an eV or, in the widest, by over 2 eV, so levels may lie further from one edge or both than is given, and one just inside the true gap may be missed."], "on_the_method": {"known_error": "This sort of defect wasn't checked systematically, but donors' levels deeper than 0.1 eV were 0.3 eV from measured ones on average, and anion vacancies' 0.5 eV."}}, "run_times": {"this_property": ["Our DFT code, r²SCAN single point (10 atoms, 50 k-points): 7 s on 4 vCPUs (Intel Xeon 6975P-C).", "Our DFT code, HSE06 single point with band energies (10 atoms, 50 k-points, bands at 2 k-points): 57 s on 16 vCPUs (AMD EPYC).", "Our DFT code, r²SCAN single point with band energies (10 atoms, 98 k-points, bands at 4 k-points): 12 s on 4 vCPUs (Intel Xeon Platinum 8259CL).", "Our DFT code, r²SCAN DFPT Γ-point phonons, permittivity and Born charges with their ground state (10 atoms, 81 k-points, further k-points of its own for the field's response): 5 s on one H100 GPU.", "pydefect, finite-size charge corrections, 26 runs: 2 to 3 s each on 4 vCPUs (AMD EPYC), summing to 59 s.", "Its runs, timed or not, include those on the perfect crystal, and the semilocal search for the defect's structures."]}}